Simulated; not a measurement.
{"series": "The ions of Fe(CO)4X, in the gas", "what_changes": "the ligand X", "about": "These values are gathered from the members' own records, and the series may have further members that aren't given here. A pair of members is compared in the methods that have both. The methods disagree on it if two put it in opposite orders, each by more than any stated margin, and it's otherwise too close to tell if one is within that margin. Signs are counted likewise. A percentage is null where the mean size is within the margin. Agreement between methods doesn't show that they're right.", "quantities": [{"quantity": "the vertical ionisation energy, in eV", "methods_and_checks": ["Single points in PySCF, in a triple-zeta basis with diffuse functions (quadruple zeta for CCSD(T)), on ωB97X-D3(BJ) structures, with a shared spin–orbit shift and, unless the value is vertical, zero-point energy. A member may never have been made. The check that follows covers only the members that are marked as within it. On 24 measured vertical ionisation energies of transition metals' compounds (d⁰ and d¹⁰ halides and oxides, metallocenes and two carbonyls), ωB97M-V is off by a mean of 0.22 eV (2.3%), which passes the limit of 5% that was set beforehand, as do its trends."], "members": [{"member": "FeH(CO)4 (X = H)", "note": "ωB97M-V lies 0.33 eV outside the other functionals' range for this value, so the main value is unsure. In smaller compounds of transition metals where it did so, CCSD(T) usually lay towards the others.", "ωB97M-V": 8.06, "PBE0-D3(BJ)": 8.39, "r²SCAN-D4": 8.61, "B2GP-PLYP-D3(BJ)": 9.16}, {"member": "FeF(CO)4 (X = F)", "note": "ωB97M-V lies 0.33 eV outside the other functionals' range for this value, so the main value is unsure. In smaller compounds of transition metals where it did so, CCSD(T) usually lay towards the others.", "ωB97M-V": 8.14, "PBE0-D3(BJ)": 8.47, "r²SCAN-D4": 8.58, "B2GP-PLYP-D3(BJ)": 9.12}, {"member": "FeCl(CO)4 (X = Cl)", "ωB97M-V": 8.19, "PBE0-D3(BJ)": 8.44, "r²SCAN-D4": 8.49, "B2GP-PLYP-D3(BJ)": 9.08}, {"member": "FeBr(CO)4 (X = Br)", "ωB97M-V": 8.15, "PBE0-D3(BJ)": 8.36, "r²SCAN-D4": 8.39, "B2GP-PLYP-D3(BJ)": 8.99}, {"member": "FeI(CO)4 (X = I)", "ωB97M-V": 8.06, "PBE0-D3(BJ)": 8.2, "r²SCAN-D4": 8.2, "B2GP-PLYP-D3(BJ)": 8.8}], "agreement": {"margin": 0.05, "all methods": {"on_each_member's_sign": {"agree": 5, "disagree": 0}, "on_each_pair's_order": {"agree": 3, "disagree": 2, "too_close_to_tell": 5}}, "PBE0-D3(BJ) against ωB97M-V": {"on_each_member's_sign": {"agree": 5, "disagree": 0}, "on_each_pair's_order": {"agree": 4, "disagree": 0, "too_close_to_tell": 6}, "mean_difference": 0.252, "mean_absolute_difference_as_percent_of_the_mean_size": 3.1, "mean_absolute_difference_in_changes_between_members_as_percent_of_their_mean_size": 142.9}, "r²SCAN-D4 against ωB97M-V": {"on_each_member's_sign": {"agree": 5, "disagree": 0}, "on_each_pair's_order": {"agree": 3, "disagree": 2, "too_close_to_tell": 5}, "mean_difference": 0.334, "mean_absolute_difference_as_percent_of_the_mean_size": 4.1, "mean_absolute_difference_in_changes_between_members_as_percent_of_their_mean_size": 291.4}, "B2GP-PLYP-D3(BJ) against ωB97M-V": {"on_each_member's_sign": {"agree": 5, "disagree": 0}, "on_each_pair's_order": {"agree": 3, "disagree": 2, "too_close_to_tell": 5}, "mean_difference": 0.91, "mean_absolute_difference_as_percent_of_the_mean_size": 11.2, "mean_absolute_difference_in_changes_between_members_as_percent_of_their_mean_size": 245.7}}}, {"quantity": "the adiabatic ionisation energy, in eV", "methods_and_checks": ["Single points in PySCF, in a triple-zeta basis with diffuse functions (quadruple zeta for CCSD(T)), on ωB97X-D3(BJ) structures, with a shared spin–orbit shift and, unless the value is vertical, zero-point energy. A member may never have been made. Each ion has the lowest form that any start reached. Other isomers weren't searched for, and may lie lower. The check that follows covers only the members that are marked as within it. On 23 measured adiabatic ionisation energies of transition metals' compounds (small oxides, carbonyls, Cp compounds and three monofluorides), ωB97M-V is off by a mean of 0.22 eV (2.9%), which passes the limit of 5% that was set beforehand, as do its trends."], "members": [{"member": "FeH(CO)4 (X = H)", "note": "ωB97M-V lies 0.42 eV outside the other functionals' range for this value, so the main value is unsure. In smaller compounds of transition metals where it did so, CCSD(T) usually lay towards the others.", "ωB97M-V": 7.69, "PBE0-D3(BJ)": 8.1, "r²SCAN-D4": 8.42}, {"member": "FeF(CO)4 (X = F)", "note": "The methods disagree on the spin of FeF(CO)4⁺: the singlet is lower in r²SCAN-D4, by up to 0.75 eV. The relaxed FeF(CO)4⁺ is taken as the quintet in every method. The methods disagree on the spin of FeF(CO)4⁺: the triplet is lower in r²SCAN-D4, by up to 0.14 eV. The relaxed FeF(CO)4⁺ is taken as the quintet in every method. Its own record has more doubts.", "ωB97M-V": 7.43, "PBE0-D3(BJ)": 7.9, "B2GP-PLYP-D3(BJ)": 8.56}, {"member": "FeCl(CO)4 (X = Cl)", "note": "ωB97M-V lies 0.32 eV outside the other functionals' range for this value, so the main value is unsure. In smaller compounds of transition metals where it did so, CCSD(T) usually lay towards the others. The quintet of FeCl(CO)4⁺ lies too close to its singlet to be sure of its spin.", "ωB97M-V": 7.92, "PBE0-D3(BJ)": 8.24, "r²SCAN-D4": 8.4, "B2GP-PLYP-D3(BJ)": 8.94}, {"member": "FeBr(CO)4 (X = Br)", "note": "The quintet of FeBr(CO)4⁺ lies too close to its singlet to be sure of its spin.", "ωB97M-V": 7.91, "PBE0-D3(BJ)": 8.2, "r²SCAN-D4": 8.34, "B2GP-PLYP-D3(BJ)": 8.89}, {"member": "FeI(CO)4 (X = I)", "ωB97M-V": 7.88, "PBE0-D3(BJ)": 8.1, "r²SCAN-D4": 8.21, "B2GP-PLYP-D3(BJ)": 8.76}]}, {"quantity": "the adiabatic electron affinity, in eV", "methods_and_checks": ["Single points in PySCF, in a triple-zeta basis with diffuse functions (quadruple zeta for CCSD(T)), on ωB97X-D3(BJ) structures, with a shared spin–orbit shift and, unless the value is vertical, zero-point energy. A member may never have been made. Each ion has the lowest form that any start reached. Other isomers weren't searched for, and may lie lower. The check that follows covers only the members that are marked as within it. On 36 measured adiabatic electron affinities of transition metals' compounds (mostly oxides and carbonyls, with only two halides), ωB97M-V is off by a mean of 0.20 eV (9.8%), which passes the limit of 12% that was set beforehand, as do its trends."], "members": [{"member": "FeH(CO)4 (X = H)", "note": "The double hybrid lies 1.24 eV outside the other functionals' range for this value. Either side may be wrong, as where one determinant describes a species badly.", "ωB97M-V": 2.22, "PBE0-D3(BJ)": 2.47, "r²SCAN-D4": 2.81, "B2GP-PLYP-D3(BJ)": 4.06}, {"member": "FeF(CO)4 (X = F)", "note": "The double hybrid lies 0.87 eV outside the other functionals' range for this value. Either side may be wrong, as where one determinant describes a species badly.", "ωB97M-V": 2.04, "PBE0-D3(BJ)": 2.28, "r²SCAN-D4": 2.67, "B2GP-PLYP-D3(BJ)": 3.54}, {"member": "FeCl(CO)4 (X = Cl)", "note": "The double hybrid lies 0.98 eV outside the other functionals' range for this value. Either side may be wrong, as where one determinant describes a species badly.", "ωB97M-V": 2.27, "PBE0-D3(BJ)": 2.48, "r²SCAN-D4": 2.85, "B2GP-PLYP-D3(BJ)": 3.83}, {"member": "FeBr(CO)4 (X = Br)", "note": "The double hybrid lies 1.03 eV outside the other functionals' range for this value. Either side may be wrong, as where one determinant describes a species badly.", "ωB97M-V": 2.33, "PBE0-D3(BJ)": 2.53, "r²SCAN-D4": 2.88, "B2GP-PLYP-D3(BJ)": 3.92}, {"member": "FeI(CO)4 (X = I)", "note": "The double hybrid lies 1.12 eV outside the other functionals' range for this value. Either side may be wrong, as where one determinant describes a species badly.", "ωB97M-V": 2.4, "PBE0-D3(BJ)": 2.59, "r²SCAN-D4": 2.92, "B2GP-PLYP-D3(BJ)": 4.04}], "agreement": {"margin": 0.05, "all methods": {"on_each_member's_sign": {"agree": 5, "disagree": 0}, "on_each_pair's_order": {"agree": 5, "disagree": 1, "too_close_to_tell": 4}}, "PBE0-D3(BJ) against ωB97M-V": {"on_each_member's_sign": {"agree": 5, "disagree": 0}, "on_each_pair's_order": {"agree": 8, "disagree": 0, "too_close_to_tell": 2}, "mean_difference": 0.218, "mean_absolute_difference_as_percent_of_the_mean_size": 9.7, "mean_absolute_difference_in_changes_between_members_as_percent_of_their_mean_size": 19.3}, "r²SCAN-D4 against ωB97M-V": {"on_each_member's_sign": {"agree": 5, "disagree": 0}, "on_each_pair's_order": {"agree": 7, "disagree": 0, "too_close_to_tell": 3}, "mean_difference": 0.574, "mean_absolute_difference_as_percent_of_the_mean_size": 25.5, "mean_absolute_difference_in_changes_between_members_as_percent_of_their_mean_size": 31.3}, "B2GP-PLYP-D3(BJ) against ωB97M-V": {"on_each_member's_sign": {"agree": 5, "disagree": 0}, "on_each_pair's_order": {"agree": 7, "disagree": 1, "too_close_to_tell": 2}, "mean_difference": 1.63, "mean_absolute_difference_as_percent_of_the_mean_size": 72.2, "mean_absolute_difference_in_changes_between_members_as_percent_of_their_mean_size": 91.6}}}, {"quantity": "the peak of the total cross section for ionisation by electrons, in Å²", "methods_and_checks": ["The binary-encounter-Bethe (BEB) model, on PySCF's Hartree–Fock orbitals with its threshold moved to DFT's ionisation energy, or on G₀W₀'s levels from ωB97X-D3(BJ). Both have core potentials beyond Ne. On 1 measured peak cross section of a transition metal's compound, BEB on Hartree–Fock's levels is off by 0.30 Å² (2.0%), but that is too few to judge."], "members": [{"member": "FeH(CO)4 (X = H)", "BEB on Hartree–Fock's levels": 13.2, "BEB on G₀W₀'s levels": 16.1}, {"member": "FeF(CO)4 (X = F)", "BEB on Hartree–Fock's levels": 13.5, "BEB on G₀W₀'s levels": 16.9}, {"member": "FeCl(CO)4 (X = Cl)", "BEB on Hartree–Fock's levels": 15.6, "BEB on G₀W₀'s levels": 18.7}, {"member": "FeBr(CO)4 (X = Br)", "BEB on Hartree–Fock's levels": 16.4, "BEB on G₀W₀'s levels": 19.3}, {"member": "FeI(CO)4 (X = I)", "BEB on Hartree–Fock's levels": 17.5, "BEB on G₀W₀'s levels": 20.2}], "agreement": {"BEB on G₀W₀'s levels against BEB on Hartree–Fock's levels": {"on_each_member's_sign": {"agree": 5, "disagree": 0}, "on_each_pair's_order": {"agree": 10, "disagree": 0}, "mean_difference": 3.0, "mean_absolute_difference_as_percent_of_the_mean_size": 19.7, "mean_absolute_difference_in_changes_between_members_as_percent_of_their_mean_size": 13.9}}}, {"quantity": "the mean static electronic polarisability, in Å³", "methods_and_checks": ["ωB97M-V without its VV10 term, in PySCF, with all electrons in x2c-TZVPPall and diffuse functions. The polarisability is the electronic part alone, from the dipole in small static fields. The check that follows covers only the members that are marked as within it. On 16 measured polarisabilities (of hydrides, halides, three metallocenes and OsO4), ωB97M-V is off by a mean of 0.31 Å³ (3.6%), which passes the limit of 6% that was set beforehand, as do its trends."], "members": [{"member": "FeH(CO)4 (X = H)", "ωB97M-V": 13.5}, {"member": "FeF(CO)4 (X = F)", "ωB97M-V": 12.9}, {"member": "FeCl(CO)4 (X = Cl)", "ωB97M-V": 15.1}, {"member": "FeBr(CO)4 (X = Br)", "ωB97M-V": 16.3}, {"member": "FeI(CO)4 (X = I)", "ωB97M-V": 18.5}]}]}